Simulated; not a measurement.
{"what": "the Cl 2p, Si 2p and O 1s XPS lines at a defect", "defect": "a dangling bond on Si, backed by three O", "passivant": "Cl", "place": "4.3 Å into the amorphous SiO₂ from interface 2, Si(110) under SiO₂", "stack": "SiO₂ on Si(110)", "series": ["XPS lines: one dangling bond's passivants (at H127, a dangling bond on Si, backed by three O) in a stack of SiO₂ on Si(110), by the passivant", "XPS lines: Cl on the dangling bonds in a stack of SiO₂ on Si(110)", "XPS lines: Cl, at the dangling bond that H127 leaves in a stack of SiO₂ on Si(110), and in stacks of the same bonding, by the channel's share of Ge"], "model": "The clean cell has 231 atoms and is 10.9 × 11.5 Å in the plane. It repeats 19 Å of Si and 12 Å of amorphous SiO₂, with no vacuum. In the plane the Si has r²SCAN's lattice constant (a = 5.444 Å). The film is one small, fully bonded network of about 2.3 g/cm³, which stands in for the glass. The channel's atoms with one, two and three bonds to O number 10, 1 and 0 at interface 1, and 10, 0 and 0 at interface 2. The cell is one of 48 networks that were annealed by switching bonds under a model of springs, with six H atoms on chosen sorts of site. The learned potential PET-MAD relaxed the lowest, and r²SCAN chose among eight for a low energy, a clean gap, a small field in the channel and a usual density. The cell was aged until 47 anneals and pushes with PET-MAD proposed nothing that r²SCAN put 0.01 eV lower. r²SCAN then relaxed its atoms and its period. A real interface has many local structures, and this is only one.", "method": "XPS binding energies by ΔSCF in VASP 6.6.1, with plane waves to 420 eV and PAW potentials, in the screened hybrid HSE06, the meta-GGA r²SCAN and the GGA PBEsol, each self-consistent. A binding energy is the total energy with one core electron taken from one atom, less the ground state's, with the atoms held. The valence electrons relax about the hole. The hole is spherical and has no spin, and the other core electrons are frozen, so there are no multiplets, spin–orbit splittings, satellites or widths. The structures were relaxed beforehand in our DFT code's HSE06. The runs have the one k-point (¼, ¼, ¼). The electron leaves the cell, and the hole's periodic images are removed by this study's own solution of Komsa and Pasquarello's model, with the layers' calculated optical permittivities. That leaves a lone hole at its nearest interface, with the thick layer on each side going on for ever, and with any layer of under 8.5 Å between them as it is. No layer has free carriers. The defect has the lowest form that a search found near its site, from starts that were built by rule or proposed by learned potentials. It's named as it was built, and its bonds show what it became. Only a few of the added and near atoms have a hole. Most near ones were picked for a bond to an added atom or for the largest change of their potential in our DFT code, so they aren't typical. Each charge has the spin that a search for lower electronic states found in our DFT code, and keeps it with the hole. Of the charges that stayed at the defect, those given are up to three that HSE06 has lowest as the Fermi level crosses the gap of Si, with the one at its top, and the neutral one of a bare O vacancy. None under −4 was tried, and those over +4 only for some impurities and added protons. The defect's own images are removed by that model too, with static permittivities, and its cell is lined up with the clean stack at the far atoms. The PAW files are Cl_GW, H, O and Si_GW. VASP's warning from BRMIX comes once, as a charged cell's run starts from neutral atoms' densities, and is harmless there. Where mixing didn't settle, a run went on by direct minimisation, and any error from FEXCP is that first try's.", "known_errors": "Against measurements, this study's HSE06 values (r²SCAN's at metals) were off on average by 0.32 eV (28.4%) in 55 shifts of atoms at interfaces or defects (with the right sign in 50 of the 51 of 0.3 eV or more), 0.33 eV (12.1%) in 16 shifts between layers (with the right sign in 16 of the 16 of 0.3 eV or more) and 0.42 eV (42% of a typical shift of 1 eV) in 38 lines counted from another element's or from a metal's Fermi level. Our marks are 25% with nine right signs in ten for each of the first two groups, and 0.5 eV for the third. By those, the first misses. Without GeO₂'s values, whose miss led us to change Ge's PAW file, the first group was 0.29 eV (26.6%) off, and the first misses. 49 more measured values have no calculated one. A measured peak's assignment to a bonding is itself often inferred, and some were measured on another shell, as Ga's and Ge's 3d. Of the shifts in the first two groups, Si's 36 were 0.20 eV (10.8%) off; O's 12 were 0.50 eV (32.1%) off. As a test of the frozen core, HSE06's shifts between gas molecules were set against all-electron ΔSCF in PySCF: Cl 2p was, on average over 2 shifts, 0.04 eV (4%) too large; Si 2p was, on average over 5 shifts, 0.26 eV (12%) too large; O 1s was, on average over 15 shifts, 0.02 eV (1%) off. In r²SCAN, a cell of twice the area moved six shifts in three clean stacks by up to 0.04 eV (4% of a shift of 1 eV), and a 4 × 4 mesh of k-points by up to 0.01. A shift between two layers includes this model's interface dipole. Its error can only be judged from the band offsets, which have the functional's own error too. In our DFT code's HSE06 its barrier for holes from Si into amorphous SiO₂, as a mean over its interfaces, is 0.91 eV (20%) under the median of 4 laboratories' measurements. Over this study's defects the size checks average 0.02, 0.03 and 0.07 eV at charges 0, ±1 and ±2 (about 9, 3 and 6% of the initial-state changes), though far-reaching forms have none. At ±3 and ±4, where few have one, the correction for the defect's images averages 0.4 eV (25%). No higher charge has one, so those are the least sure. ", "conventions": "A shift is positive where the binding energy is higher, and counts from a layer's mean line in the clean stack: Si 2p from that of the Si and O 1s from that of the amorphous SiO₂. A mean line is that of the layer's regular inner atoms, with their mean initial state and the mean screening of up to three of them. A shift's initial-state part is that of the core's Kohn–Sham level in the ground state, and its final-state part is the rest, which comes from how the hole is screened. Each binding energy is calculated as a difference from the same line in a gas, and put on an absolute scale by the measured Cl 2p₃/₂ at 207.22 eV in HCl (as given in Jolly, Lawrence Berkeley Laboratory report LBL-2565, 1974, on an old scale that is probably about 0.2 eV low), Si 2p at 107.3 eV in SiH₄ (as given in Ozaki, arXiv:1607.05544, 2016) and O 1s at 539.9 eV in H₂O (as given in Huang, J. Chem. Theory Comput., 20, 7990, 2024). A shift uses no measured value. The valence edge of Si is its bulk's, at the layer's middle in the clean stack, in each functional's own bands, and a crystal's includes spin–orbit coupling. Its distance from this cell's last filled level is our DFT code's, with r²SCAN's for PBEsol. A measurement from the Fermi level is higher by that level's height over the edge. An IAO charge is an atom's charge in our DFT code's intrinsic atomic orbitals, in HSE06, without the hole. Atoms keep their numbers in the clean stack. A depth counts from the plane that divides two layers, which an interface's own atoms can lie on either side of. Both interfaces are Si(110) under SiO₂. Added atoms follow the last. A change is an atom's binding energy with the defect, less its own in the clean stack. Places in Å count from the defect's centre, with z across the layers.", "mean_lines_of_the_clean_stack": [{"line": "Si 2p", "layer": "Si", "inner_atoms": 72, "of_which_a_hole_counts_in_the_mean": 1, "shift_eV": "the zero", "Si 2p binding energy from the valence edge of Si, eV": {"HSE06": 99.14, "r²SCAN": 99.28, "PBEsol": 99.59}, "standard_deviation_of_their_initial_state_shifts_in_PBEsol_eV": 0.04, "slope_of_the_layer's_initial_state_shifts_along_z_in_PBEsol_eV_per_nm": 0.02, "part of the line that is screening by the other layers, in the continuum model, eV": 0.02}, {"line": "Si 2p", "layer": "amorphous SiO₂", "inner_atoms": 17, "of_which_a_hole_counts_in_the_mean": 3, "shift_eV": {"HSE06": 3.9, "r²SCAN": 4.02, "PBEsol": 3.65}, "Si 2p binding energy from the valence edge of Si, eV": {"HSE06": 103.04, "r²SCAN": 103.3, "PBEsol": 103.24}, "standard_deviation_of_their_initial_state_shifts_in_PBEsol_eV": 0.13, "slope_of_the_layer's_initial_state_shifts_along_z_in_PBEsol_eV_per_nm": 0.04, "part of the line that is screening by the other layers, in the continuum model, eV": -0.26}, {"line": "O 1s", "layer": "amorphous SiO₂", "inner_atoms": 34, "of_which_a_hole_counts_in_the_mean": 3, "shift_eV": "the zero", "O 1s binding energy from the valence edge of Si, eV": {"HSE06": 532.06, "r²SCAN": 532.38, "PBEsol": 532.55}, "standard_deviation_of_their_initial_state_shifts_in_PBEsol_eV": 0.11, "slope_of_the_layer's_initial_state_shifts_along_z_in_PBEsol_eV_per_nm": 0.04, "part of the line that is screening by the other layers, in the continuum model, eV": -0.22}], "the_same_atoms_in_the_clean_stack": [{"atom": "Si126", "place": "4.3 Å into the amorphous SiO₂ from interface 2", "bonds_angstrom": {"H127": 1.462, "O208": 1.598, "O172": 1.614, "O204": 1.63}, "iao_charge": 1.58, "Si 2p shift, eV": {"HSE06": 3.1, "r²SCAN": 3.22, "PBEsol": 2.89}, "parts_of_PBEsol's_shift_eV": {"initial_state": 0.63, "final_state": 2.26}}, {"atom": "O204", "place": "5.3 Å into the amorphous SiO₂ from interface 2", "bonds_angstrom": {"Si139": 1.613, "Si126": 1.63}, "bond_angles_degrees": [125], "iao_charge": -0.92, "O 1s shift, eV": {"HSE06": -0.18, "r²SCAN": -0.17, "PBEsol": -0.18}, "parts_of_PBEsol's_shift_eV": {"initial_state": -0.12, "final_state": -0.06}}], "with_the_defect": [{"charge": "0", "net_spin_moment_mu_B": 0, "Fermi levels at which our DFT code's HSE06 has it lowest of the charges that stayed at the defect, in eV over the valence edge of Si where that layer comes nearest, in a gap of 1.13 eV": [0.0, 1.13], "place": "4.6 Å into the amorphous SiO₂ from interface 2", "new_bonds_angstrom": {"Si126–Cl232": 2.01}, "atoms_with_a_hole": [{"atom": "Cl232", "which": "added", "place": "4.9 Å into the amorphous SiO₂ from interface 2", "bonds_angstrom": {"Si126": 2.006}, "iao_charge": -0.27, "Cl 2p₃/₂ binding energy from the valence edge of Si, eV": {"HSE06": 199.15, "r²SCAN": 199.45, "PBEsol": 199.58}}, {"atom": "Si126", "which": "bonded to the added Cl", "place": "4.2 Å into the amorphous SiO₂ from interface 2", "bonds_angstrom": {"O208": 1.582, "O172": 1.596, "O204": 1.616, "Cl232": 2.006}, "iao_charge": 1.68, "Si 2p shift, eV": {"HSE06": 3.65, "r²SCAN": 3.77, "PBEsol": 3.39}, "parts_of_PBEsol's_shift_eV": {"initial_state": 1.28, "final_state": 2.11}, "change_eV": {"HSE06": 0.55, "r²SCAN": 0.55, "PBEsol": 0.49}, "parts_of_PBEsol's_change_eV": {"initial_state": 0.65, "final_state": -0.16}}, {"atom": "O204", "which": "2.2 Å from the defect's centre", "place": "5.3 Å into the amorphous SiO₂ from interface 2", "bonds_angstrom": {"Si126": 1.616, "Si139": 1.617}, "bond_angles_degrees": [127], "iao_charge": -0.91, "O 1s shift, eV": {"HSE06": 0.02, "r²SCAN": 0.02, "PBEsol": 0.0}, "parts_of_PBEsol's_shift_eV": {"initial_state": 0.07, "final_state": -0.07}, "change_eV": {"HSE06": 0.2, "r²SCAN": 0.19, "PBEsol": 0.18}, "parts_of_PBEsol's_change_eV": {"initial_state": 0.19, "final_state": -0.01}}], "near_atoms_angstrom": {"Cl232": [-0.34, 0.87, -0.36], "Si126": [0.34, -0.87, 0.36], "O208": [-0.9, -1.77, 0.77], "O172": [1.16, -0.63, 1.7], "O204": [1.22, -1.64, -0.76], "O194": [0.61, -0.49, -3.0], "Si139": [0.82, -1.9, -2.31], "O164": [1.75, 2.75, 1.0], "Si147": [-2.34, -2.44, 0.67], "Si143": [2.58, -0.76, 2.42], "O210": [-0.59, -2.7, -2.41], "O196": [-2.63, 1.49, 2.13], "O218": [-0.45, 2.84, 2.45], "O206": [-1.11, 3.28, -1.73], "Si132": [1.28, 0.77, -3.73], "O162": [-3.17, 2.61, -0.23], "O180": [0.17, 1.94, -3.72], "O199": [3.32, -2.14, 2.04], "Si158": [-2.57, 3.73, -1.21]}, "PBEsol's initial-state changes of the near atoms' lines, with no hole, eV": {"Si126 2p": 0.65, "O208 1s": 0.02, "O172 1s": 0.08, "O204 1s": 0.19, "O194 1s": -0.05, "Si139 2p": 0.06, "O164 1s": -0.08, "Si147 2p": -0.01, "Si143 2p": 0.02, "O210 1s": 0.08, "O196 1s": -0.03, "O218 1s": -0.04, "O206 1s": -0.02, "Si132 2p": 0.01, "O162 1s": -0.02, "O180 1s": 0.02, "O199 1s": 0.03, "Si158 2p": -0.07}}], "agreement_of_the_functionals_on_the_changes": {"margin": 0.1, "all methods": {"on_each_atom's_sign": {"agree": 2, "disagree": 0}, "on_each_pair's_order": {"agree": 1, "disagree": 0}}, "r²SCAN against HSE06": {"on_each_atom's_sign": {"agree": 2, "disagree": 0}, "on_each_pair's_order": {"agree": 1, "disagree": 0}, "mean_difference": -0.005, "mean_absolute_difference_as_percent_of_the_mean_size": 1.3, "mean_absolute_difference_in_changes_between_atoms_as_percent_of_their_mean_size": 2.9}, "PBEsol against HSE06": {"on_each_atom's_sign": {"agree": 2, "disagree": 0}, "on_each_pair's_order": {"agree": 1, "disagree": 0}, "mean_difference": -0.04, "mean_absolute_difference_as_percent_of_the_mean_size": 10.7, "mean_absolute_difference_in_changes_between_atoms_as_percent_of_their_mean_size": 11.4}}, "median minutes for one hole on 32 CPUs, with each functional starting from the last one's orbitals": {"PBEsol": 3.0, "r²SCAN": 4.0, "HSE06": 12.9}, "run_times": ["single points of the ground state in VASP, in PBEsol, then r²SCAN, then HSE06, 2 runs (231 atoms): 1,434 to 1,806 s each on 32 vCPUs (AMD EPYC).", "single points with a core hole in VASP, in PBEsol, then r²SCAN, then HSE06, 12 runs (231 atoms): 803 to 1,891 s each on 32 vCPUs (AMD EPYC, Intel Xeon)."]}